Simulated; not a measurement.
{"formula": "Sr3Al3N5", "space_group": "P-1", "property": "Seebeck coefficient against doping and temperature", "of": {"carriers": "holes"}, "method": {"name": "Boltzmann equation at a constant relaxation time, on r²SCAN's bands with spin–orbit coupling", "program": "The DFT code and BoltzTraP2 26.3.1", "known_error": "In our only tests with gaps over 1 eV in r²SCAN, on three oxides and TiCoSb, whose gaps reach 2.2 eV, it fell short of all 14 measured coefficients, typically by a third."}, "notes": ["BoltzTraP2 interpolated the bands from 223 k-points that symmetry leaves distinct, and misses further points near the edges by about 1 meV.", "Each mass is that of one parabolic band with as many holes and the same conductivity or Seebeck coefficient.", "The values without an axis are for grains of all orientations side by side. In so low a symmetry the axes are the conductivity's principal ones, which are found anew at each doping and temperature.", "While one sign of carrier conducts, the coefficient depends on how the relaxation time changes with energy, and not on its length. The second set of values has scattering in proportion to the density of states, which in doped crystals missed measurements by more, nearly always falling short, and sometimes had the wrong sign.", "The highest power factor is sought among the dopings of 10¹⁷ to 10²¹ per cm³ that give the coefficient the carriers' own sign, and leave the Fermi level within 0.5 eV of the gap.", "Doping only moves the Fermi level in the static crystal's bands, which is crude at 10²¹ per cm³. Phonon drag and polarons are left out, and whether the crystal can be so doped or so heated isn't calculated.", "The remaining notes are on the crystal's structure and ground state.", "The gap in r²SCAN is typically 20 to 30% too narrow, by our tests."], "values": {"net_doping_per_cm3": [1e+18, 1e+19, 1e+20, 1e+21], "seebeck_coefficient_microvolt_per_K": {"300 K": [680, 482, 285, 94], "600 K": [737, 539, 340, 142], "900 K": [773, 575, 377, 179]}, "seebeck_coefficient_with_scattering_by_density_of_states_microvolt_per_K": {"300 K": [637, 439, 244, 67], "600 K": [705, 506, 308, 112], "900 K": [743, 545, 346, 148]}, "seebeck_coefficient_by_axis_microvolt_per_K": {"best conducting": {"300 K": [679, 481, 284, 95], "600 K": [733, 534, 336, 135], "900 K": [762, 564, 365, 165]}, "second": {"300 K": [663, 465, 267, 110], "600 K": [758, 560, 361, 164], "900 K": [796, 597, 399, 202]}, "third": {"300 K": [706, 508, 310, 72], "600 K": [730, 531, 333, 142], "900 K": [783, 585, 387, 197]}}, "conductivity_over_relaxation_time_1e18_per_ohm_m_s": {"300 K": [0.01, 0.1, 1.0, 8.4], "600 K": [0.007, 0.07, 0.69, 5.8], "900 K": [0.0049, 0.049, 0.48, 4.2]}, "conductivity_over_relaxation_time_by_axis_1e18_per_ohm_m_s": {"best conducting": {"300 K": [0.02, 0.2, 1.9, 16], "600 K": [0.013, 0.13, 1.3, 11], "900 K": [0.009, 0.089, 0.88, 7.5]}, "second": {"300 K": [0.006, 0.06, 0.58, 5.1], "600 K": [0.0042, 0.042, 0.41, 3.7], "900 K": [0.0032, 0.032, 0.32, 2.9]}, "third": {"300 K": [0.005, 0.05, 0.5, 4.1], "600 K": [0.0036, 0.036, 0.35, 2.8], "900 K": [0.0025, 0.025, 0.25, 2.2]}}, "fermi_level_below_the_valence_band_top_eV": {"300 K": [-0.15, -0.09, -0.02, 0.06], "600 K": [-0.35, -0.23, -0.11, 0.03], "900 K": [-0.57, -0.39, -0.21, -0.02]}, "conductivity_mass_in_electron_masses": {"300 K": [2.8, 2.8, 2.8, 3.3], "600 K": [4.0, 4.0, 4.1, 4.8], "900 K": [5.7, 5.7, 5.8, 6.7]}, "seebeck_mass_in_electron_masses": {"300 K": [4.3, 4.3, 4.2, 3.4], "600 K": [3.3, 3.3, 3.3, 2.8], "900 K": [2.9, 2.9, 2.9, 2.7]}, "highest_power_factor_over_relaxation_time_1e10_W_per_m_K2_s": {"300 K": 11, "600 K": 13, "900 K": 14}, "doping_at_that_power_factor_per_cm3": {"300 K": 4e+20, "600 K": 6e+20, "900 K": 8e+20}, "seebeck_coefficient_at_that_power_factor_microvolt_per_K": {"300 K": 176, "600 K": 192, "900 K": 195}, "gap_of_these_bands_eV": 2.71}, "structure": {"cell": {"a": 5.729, "b": 7.249, "c": 8.57, "alpha": 108.91, "beta": 102.72, "gamma": 96.12}, "sites": [["Sr", "2i", 0.1638, 0.1556, 0.2083], ["Sr", "2i", 0.1693, 0.3582, 0.8787], ["Sr", "2i", 0.3115, 0.9229, 0.6085], ["Al", "2i", 0.2006, 0.4615, 0.5758], ["Al", "2i", 0.3891, 0.6144, 0.2912], ["Al", "2i", 0.4104, 0.8178, 0.9735], ["N", "2i", 0.1236, 0.5516, 0.387], ["N", "2i", 0.2706, 0.0194, 0.9111], ["N", "2i", 0.2815, 0.7197, 0.1213], ["N", "2i", 0.3249, 0.225, 0.5317], ["N", "2i", 0.4487, 0.6081, 0.7818]], "relaxed_in": "r²SCAN", "starting_structure": "a calculated one from the Materials Project"}, "ground_state": {"method": "r²SCAN", "program": "dft", "energy_above_hull_meV_per_atom": 0, "magnetic_order": "none"}, "notes_on_the_results": {"notes": ["The bands have a gap of 2.71 eV, against a gap of 2.70 eV without spin–orbit coupling.", "Within 0.3 eV of their top, the valence bands have maxima at the zone-boundary point k = (0, 0.5, −0.5) (one valley), at the zone-boundary point k = (0, 0.5, −0.5) (one valley, 0.18 eV lower) and at a point near k = (0.51, 0.23, −0.31) (2 valleys, 0.19 eV lower). Here k is in the reciprocal axes of the conventional cell. Valleys with a barrier of under 15 meV between them count as one."]}, "run_times": {"this_property": ["r²SCAN+SOC single point with band energies, 3 runs (22 atoms, 36 k-points): from 30 s (bands at 32 k-points) to 3.5 min (bands at 160 k-points) on 16 vCPUs (Intel Xeon), summing to 5.3 min.", "BoltzTraP2, band interpolation and Boltzmann transport (22 atoms, 15 bands, 223 irreducible k-points): 4 s on 4 vCPUs (AMD EPYC).", "BoltzTraP2, band interpolation and search for valleys (22 atoms, 15 bands, 223 irreducible k-points): 2 s on 4 vCPUs (AMD EPYC).", "Together these used 86 vCPU-minutes."]}}